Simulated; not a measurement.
{"material": "amorphous Sb₃₉Ge₂₂Se₃₉", "family": "selector and phase-change alloys", "design": {"base": "Sb", "second": "Se", "second_percent": 39, "third": "Ge", "third_percent": 22, "fourth": null, "fourth_percent": 0}, "nominal_atomic_percent": {"Ge": 22.0, "Sb": 39.0, "Se": 39.0}, "method": "A learned potential (a NEP) cooled 6 melts of about 100 atoms (starting temperature 1200 K) at 0.7 K/ps, under 0.3 GPa, and another, PET-MAD, annealed them. r²SCAN+rVV10 then relaxed each glass's atoms and volume at 0 K. The melts were cooled under a load, which was chosen to bring six trial glasses near their measured densities. So fast a quench leaves more disorder than a real glass has, and the composition may really crystallise or unmix. The cells were relaxed in r²SCAN+rVV10 at one k-point, without spin, first by VASP and then more tightly by our DFT code, which moved a cell's atoms by up to 0.91 Å. The density, the neighbours, the spectrum and HSE06's levels are our DFT code's, of the cells as it left them. The moduli, the formation energy and any dielectric constant are VASP's, of the cells as VASP had left them. A cell counts as relaxed if no force is over 0.15 eV/Å. A learned potential proposes how the ions follow a strain or a field, and directions in which it slides are pinned. That can leave one cell's modulus a fifth too high. The moduli are Voigt's averages, an upper bound. Neighbours are counted within 0.4 Å of the sum of their covalent radii but not across four-membered rings, and their means are over the atoms. The mean bond length averages each kind of bond's median. The formation energy is from the elements' crystals and molecules, whose runs had their own cutoff and k-meshes, with no correction. The electrons' responses are plain r²SCAN's. The spectrum is our DFT code's, of independent electrons on a 2×2×2 mesh, with the empty bands raised by HSE06's shift. Tauc's line is fitted where α is 100,000 to 400,000 per cm. The index is at 1550 nm, from that spectrum alone. The index leaves out the defects' absorption, below the Tauc gap or under 0.25 eV in r²SCAN. A nearly gapless cell's index can be a fifth from the others'. In plain r²SCAN the mean gap of the cells is 0.46 eV at Γ, but 0.28 eV on the spectrum's mesh, so a gap at Γ can overstate a cell's band gap.", "check_against_measurements": {"summary": "Against measurements on chalcogenide films and glasses, this method's mean error, and its root-mean-square error in a change, were: density 3% low and 4% (32 cases, and 1 with no value); Young's modulus 14% low and 20% (32 cases); index 7% high and 11% (18 cases); dielectric constant κ 4% high and 24% (8 cases, and 2 with no value); Tauc gap 22% low and 29% (27 cases). Over amorphous materials of all sorts, they were 1% high and 2% for 50 bond lengths, and 1% high and 13% for 53 coordination numbers. Between like materials the Tauc gap did no better than predicting no change. There were too few cases to judge dielectric constant κ. No formation energy or thermal conductivity was compared. The check didn't have our DFT code's relaxation, spectra and levels, so the errors with those are untested.", "properties": {"density": {"bar": "met", "least_change_taken_as_resolved": "10%"}, "Young's modulus": {"bar": "missed, with an error in a change of 20%, against a bar of 13% and 44% for predicting no change", "least_change_taken_as_resolved": "22%"}, "refractive index": {"bar": "missed, with an error in a change of 11%, against a bar of 3.5% and 22% for predicting no change", "least_change_taken_as_resolved": "13%"}, "mean bond length": {"bar": "missed, with an error in a change of 2.7% among films, against a bar of 2% and 22% for predicting no change", "least_change_taken_as_resolved": "4%"}, "mean coordination number": {"bar": "missed, with an error in a change of 13% (15% among films), against a bar of 10% and 69% for predicting no change", "least_change_taken_as_resolved": "17%"}}, "failed": {"Tauc gap, between like materials": "an error in a change of 29%, against a bar of 9% and 24% for predicting no change"}}, "density_g_per_cm3": {"mean": 5.288, "standard_error": 0.021, "cells": 6}, "youngs_modulus_gpa": null, "refractive_index": null, "tauc_gap_ev": {"mean": 0.644, "standard_error": 0.055, "cells": 6}, "mean_coordination": {"mean": 2.897, "standard_error": 0.013, "cells": 6}, "mean_bond_length_angstrom": {"mean": 2.632, "standard_error": 0.004, "cells": 6}, "formation_energy_ev_per_atom": {"mean": -0.056, "standard_error": 0.003, "cells": 6}, "reuss_lower_bound_on_youngs_modulus_gpa": null, "neighbours": {"Ge": {"Ge": {"number": 0.455, "median_distance_angstrom": 2.503}, "Sb": {"number": 0.864, "median_distance_angstrom": 2.706}, "Se": {"number": 2.402, "median_distance_angstrom": 2.434}}, "Sb": {"Ge": {"number": 0.487, "median_distance_angstrom": 2.706}, "Sb": {"number": 1.761, "median_distance_angstrom": 2.899}, "Se": {"number": 0.863, "median_distance_angstrom": 2.646}}, "Se": {"Ge": {"number": 1.355, "median_distance_angstrom": 2.434}, "Sb": {"number": 0.863, "median_distance_angstrom": 2.646}}}, "spectrum": {"note": "Near and below the gap it includes the defect states that so fast a quench leaves. There one cell's transition can dominate, and so coarse a mesh can exaggerate it. Points that those lowest transitions dominate are left out.", "photon_energy_ev": [0.1, 1.1, 1.6, 2.1, 2.6, 3.1, 3.6], "epsilon_2": [0.0, 5.782, 9.415, 12.492, 14.19, 15.002, 14.644]}, "each_cells_hse06_gap_between_levels_at_gamma_ev": [0.625, 0.631, 0.484, 0.645, 0.629, 0.928], "hse06_shift_of_the_spectrum_ev": 0.267, "each_cells_refractive_index": [null, 4.079, null, 4.369, 4.385, 3.968], "notes_on_the_results": {"why_null": "Values of refractive_index and each_cells_refractive_index that aren't known to be sound are left out. Values of youngs_modulus_gpa and reuss_lower_bound_on_youngs_modulus_gpa that aren't known to be sound are left out.", "remarks": ["Cell 1 gave no response to a field. As VASP had left it, its gap in r²SCAN is under 0.25 eV on the spectrum's finer mesh, which is too narrow for a finite field, and its response is left out.", "Cell 2 gave no response to a field. As VASP had left it, its Born charges missed their sum rule by over 0.1 e an atom, as a stalled run's can, and it is left out.", "Cell 3 gave no response to a field. As VASP had left it, its gap in r²SCAN is under 0.25 eV on the spectrum's finer mesh, which is too narrow for a finite field, and its response is left out.", "Cell 4 gave no response to a field. The electrons didn't reach self-consistency.", "HSE06's highest filled and lowest empty levels at Γ may be a defect's.", "HSE06's shift is how much further apart it puts the six levels on each side of the gap, on average, than r²SCAN does.", "Tauc's line is fitted to the cells' mean r²SCAN spectrum of independent electrons, raised by HSE06's shift, where α is 100,000 to 400,000 cm⁻¹.", "The cells that have a spectrum have a mean density of 5.288 g/cm³."]}, "run_times": ["melt and quench on a learned NEP in LAMMPS, and an anneal on PET-MAD-S 1.6, 6 runs (98 to 102 atoms): 1,105 to 1,351 s each on 4 vCPUs (AMD EPYC).", "r²SCAN+rVV10 relaxation in our DFT code, 6 runs (98 to 102 atoms): 116 to 331 s each on 8 vCPUs (AMD EPYC).", "r²SCAN optical spectrum and HSE06 levels in our DFT code, 6 runs (98 to 102 atoms): 136 to 243 s each on 16 vCPUs (AMD EPYC)."]}